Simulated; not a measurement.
{"material": "amorphous Ti₀.₈Hf₀.₂O₂ on monolayer MoS₂", "family": "amorphous insulators on monolayer channels", "design": {"channel": "MoS2", "host": "Ti", "guest": "Hf", "share": 0.2, "nitrogen": 0}, "what": "one periodic stack of amorphous Ti₀.₈Hf₀.₂O₂ and monolayer MoS₂, with two interfaces", "formula": "Hf8Mo12Ti32H8O84S24", "method": "A stack is periodic, with one perfect trigonal prismatic sheet of 12 formula units between the two faces of a film of the insulator. The film was melted and quenched alone by the learned potential PET-MAD, with every mass set to 25 u, and four hydrogens on each face, which extra anions balance (two H₂O in an oxide). Restraints kept it within 21 Å, the anions apart, and each hydrogen on an anion near its face. That potential, with D3's dispersion, laid the sheet on the film and set the stack's height. Then r²SCAN+rVV10 relaxed its atoms for up to about eight steps at Γ, and r²SCAN at one other k-point lined up the sheet and the film's middle by the potentials at their atoms. The insulator's edges are medians over 6 cells of the glass alone, which PET-MAD quenched and r²SCAN relaxed. They are from PBE0 with 1/ε∞ of exact exchange, in one snapshot of PET-MAD's zero-point and 300 K vibrations. The sheet is cut from the 2H crystal, as r²SCAN+rVV10 relaxes that. Its edges are the free sheet's in HSE06, each moved as spin–orbit coupling moves r²SCAN's. The code is our DFT code, but for the crystal, the spin–orbit shifts and the glass's ε∞, which are VASP's.", "check_against_measurements": {"summary": "This method failed its check, against 20 barriers for holes by photoemission on MoS₂ and WS₂ of one or more layers. A change of insulator was 1.31 eV off (root mean square), where 0.5 was allowed and predicting no change gives 1.28. The values were 1.0 eV off, and the worst, one each of TiO₂ and ZnO, 2.5 eV. Three changes of channel on silica were 0.95 eV off, against 0.57. Six conduction edges by internal photoemission were from 0.4 eV too low to 1.4 eV too high. These figures are from before hydrogen was tethered to the anions in the melt. The channel's gap, which the barrier for electrons subtracts, is unchecked, as are the density, the permittivity and the bonds.", "properties": {}}, "caveats": ["The barriers rest on the dipoles of the film's faces, which the potential and the assumed amount of hydrogen set, and the standard errors leave that out. The potential feels no long-range field, and nothing keeps a film unpolarised. So a stack's barriers are for the film's middle, between faces whose own can differ by 2 eV. An insulator that is grown on a sheet may meet it quite differently, and its screening of the sheet's gap isn't included.", "A stack has a gap if r²SCAN gives it over 0.3 eV at its one k-point. The others are averaged in, and the mean is unsound if they are the majority.", "By our own rule, a cell is partly crystallised if its cations' strongest Bragg peak is over half a perfect crystal's. Glassy ones have 0.15 to 0.4 of it, and some lie between.", "The hybrid's gaps of these glasses can miss those of real films by about 2 eV either way. Silica's is 9.9 eV against a measured 8.9 (Afanas'ev and Stesmans, 2000).", "The quick quench leaves defects in some films, such as molecules of water, or silicon with under four anions."], "against_photoemission": "This very pair wasn't compared. In the check's TiO₂ on monolayer MoS₂, the barrier for holes is within 0.1 eV of one group's measured value. In the check's TiO₂ on multilayer MoS₂, the barrier for holes is 2.49 eV above one group's measured value. Those two groups' measurements conflict by about 2.5 eV, once the calculated change with thickness is allowed for. This design may miss by another amount.", "this_stack": {"electron_barrier_ev": 0.418, "hole_barrier_ev": 2.299, "r2scan_gap_at_one_k_point_ev": 1.521}, "mean_of_all_stacks": {"electron_barrier_ev": 0.654, "hole_barrier_ev": 2.063, "percent_with_a_gap": 100.0}, "partly_crystallised": false, "strongest_bragg_peak_of_the_cations": 0.335, "closest_pair_across_without_hydrogen": {"atoms": "S–O", "angstrom": 2.81}, "hydrogens_on_no_anion": 0, "oxygens_with_two_or_more_hydrogens": 0, "quench_ps": 14.1, "structure_from_learned_potential": {"lattice_angstrom": [[11.0, 0.0, 0.0], [-5.5, 9.526, 0.0], [0.0, 0.0, 24.889]], "sites_fractional": [["Mo", 0.1659, 0.6565, 0.0608], ["S", 0.8328, 0.3231, 0.9975], ["S", 0.8343, 0.3253, 0.1217], ["Mo", 0.3324, 0.9887, 0.061], ["S", 0.9995, 0.6569, 0.9982], ["S", 0.9987, 0.6553, 0.1232], ["Mo", 0.1657, 0.1561, 0.0609], ["S", 0.8293, 0.8189, 0.9996], ["S", 0.8316, 0.8219, 0.124], ["Mo", 0.333, 0.4901, 0.061], ["S", 0.9987, 0.1549, 0.9983], ["S", 0.9984, 0.1566, 0.123], ["Mo", 0.4983, 0.8215, 0.0606], ["S", 0.1673, 0.4908, 0.9982], ["S", 0.1656, 0.4899, 0.123], ["Mo", 0.4996, 0.3229, 0.061], ["S", 0.1648, 0.9886, 0.999], ["S", 0.1656, 0.9897, 0.1234], ["Mo", 0.6642, 0.6546, 0.0618], ["S", 0.3327, 0.3229, 0.9987], ["S", 0.3324, 0.3231, 0.1233], ["Mo", 0.8311, 0.9874, 0.0609], ["S", 0.4994, 0.6555, 0.9987], ["S", 0.4982, 0.6564, 0.1239], ["Mo", 0.6666, 0.1557, 0.0603], ["S", 0.3324, 0.8228, 0.9984], ["S", 0.3322, 0.8225, 0.1233], ["Mo", 0.8326, 0.4899, 0.0601], ["S", 0.5, 0.1563, 0.9988], ["S", 0.5, 0.1561, 0.1232], ["Mo", 0.9977, 0.8214, 0.0612], ["S", 0.665, 0.4897, 0.9984], ["S", 0.6665, 0.4886, 0.1235], ["Mo", 0.9998, 0.3236, 0.0601], ["S", 0.6655, 0.9877, 0.998], ["S", 0.6643, 0.9881, 0.1223], ["O", 0.1922, 0.8805, 0.5081], ["O", 0.1199, 0.2863, 0.7301], ["O", 0.1027, 0.9122, 0.6088], ["O", 0.0226, 0.8868, 0.4087], ["O", 0.7712, 0.9482, 0.234], ["O", 0.9282, 0.6682, 0.3291], ["Ti", 0.0931, 0.487, 0.499], ["Ti", 0.0017, 0.8965, 0.6668], ["Ti", 0.7945, 0.8586, 0.2914], ["Ti", 0.4883, 0.0739, 0.8427], ["Ti", 0.9468, 0.2931, 0.3727], ["O", 0.3762, 0.9818, 0.6488], ["O", 0.81, 0.8288, 0.6319], ["Hf", 0.1266, 0.5613, 0.6575], ["O", 0.5625, 0.1034, 0.3031], ["O", 0.4537, 0.8787, 0.5556], ["Ti", 0.0569, 0.0735, 0.4166], ["O", 0.6217, 0.5396, 0.6694], ["O", 0.0078, 0.0674, 0.6719], ["O", 0.454, 0.39, 0.3853], ["O", 0.5389, 0.9591, 0.8672], ["Ti", 0.667, 0.2654, 0.3469], ["O", 0.4912, 0.8853, 0.2531], ["Ti", 0.5009, 0.5208, 0.4419], ["Ti", 0.1686, 0.2647, 0.6649], ["Ti", 0.0046, 0.9353, 0.8295], ["O", 0.4077, 0.1314, 0.5433], ["Ti", 0.3683, 0.1827, 0.3886], ["Ti", 0.2883, 0.0912, 0.7563], ["O", 0.2533, 0.5191, 0.5321], ["O", 0.8871, 0.181, 0.3013], ["O", 0.9557, 0.0676, 0.8024], ["O", 0.0223, 0.4583, 0.4269], ["Ti", 0.7006, 0.0444, 0.2678], ["O", 0.5526, 0.6865, 0.7278], ["O", 0.1181, 0.3899, 0.3366], ["Hf", 0.6359, 0.9506, 0.4126], ["O", 0.2025, 0.201, 0.3703], ["O", 0.1137, 0.9221, 0.7278], ["Hf", 0.5908, 0.1395, 0.5162], ["O", 0.6972, 0.3431, 0.4974], ["O", 0.6957, 0.674, 0.2784], ["O", 0.8667, 0.2661, 0.7758], ["O", 0.7178, 0.0707, 0.4837], ["O", 0.3407, 0.5209, 0.4194], ["O", 0.3997, 0.3671, 0.4899], ["O", 0.9963, 0.2092, 0.4254], ["O", 0.9946, 0.5684, 0.529], ["Ti", 0.703, 0.8061, 0.7725], ["O", 0.0967, 0.3674, 0.6318], ["O", 0.8374, 0.1779, 0.6735], ["O", 0.9727, 0.3091, 0.5285], ["O", 0.3889, 0.0152, 0.7781], ["O", 0.5592, 0.753, 0.4553], ["O", 0.6346, 0.2491, 0.8319], ["Ti", 0.494, 0.6171, 0.6627], ["O", 0.8741, 0.0895, 0.5873], ["O", 0.3581, 0.0792, 0.8901], ["Hf", 0.8996, 0.0981, 0.5083], ["O", 0.0889, 0.1021, 0.4905], ["O", 0.4824, 0.9844, 0.4545], ["O", 0.243, 0.2061, 0.5862], ["Hf", 0.4155, 0.708, 0.5137], ["O", 0.7735, 0.966, 0.7278], ["O", 0.9459, 0.9309, 0.8974], ["O", 0.7611, 0.5555, 0.5853], ["Ti", 0.5908, 0.5301, 0.3249], ["O", 0.7445, 0.1558, 0.3825], ["O", 0.3006, 0.0057, 0.3545], ["Ti", 0.407, 0.8463, 0.6261], ["O", 0.6637, 0.6361, 0.391], ["O", 0.2077, 0.8402, 0.2781], ["Ti", 0.2872, 0.198, 0.5169], ["O", 0.5523, 0.2305, 0.4018], ["Ti", 0.8792, 0.268, 0.6084], ["O", 0.5901, 0.8954, 0.646], ["Hf", 0.2781, 0.8773, 0.4372], ["O", 0.843, 0.9585, 0.4262], ["O", 0.4376, 0.2784, 0.7615], ["O", 0.5181, 0.2722, 0.6346], ["O", 0.259, 0.7024, 0.4713], ["O", 0.7024, 0.1933, 0.5829], ["O", 0.4136, 0.5022, 0.3061], ["O", 0.873, 0.5268, 0.8004], ["O", 0.6936, 0.9157, 0.333], ["O", 0.2007, 0.1019, 0.8199], ["O", 0.1843, 0.7204, 0.6055], ["O", 0.6621, 0.5929, 0.4952], ["Ti", 0.7773, 0.9884, 0.6523], ["O", 0.2897, 0.093, 0.4482], ["Ti", 0.3543, 0.1237, 0.619], ["Ti", 0.2843, 0.4119, 0.3585], ["O", 0.9113, 0.4511, 0.6363], ["O", 0.647, 0.8287, 0.8321], ["Ti", 0.9655, 0.5731, 0.3882], ["O", 0.364, 0.4261, 0.6725], ["O", 0.9131, 0.6859, 0.686], ["O", 0.436, 0.8587, 0.3676], ["O", 0.0892, 0.8267, 0.8306], ["O", 0.5443, 0.6665, 0.5816], ["O", 0.7243, 0.1739, 0.2177], ["O", 0.7845, 0.8702, 0.5218], ["O", 0.9827, 0.9318, 0.3062], ["O", 0.3453, 0.6601, 0.6554], ["Ti", 0.0685, 0.8381, 0.3345], ["Ti", 0.3995, 0.9304, 0.3119], ["Ti", 0.9307, 0.157, 0.7484], ["O", 0.8641, 0.5983, 0.4388], ["O", 0.6204, 0.3858, 0.3094], ["Ti", 0.7827, 0.5178, 0.6588], ["Ti", 0.0809, 0.7736, 0.5568], ["O", 0.863, 0.7869, 0.7836], ["O", 0.8608, 0.4045, 0.3481], ["Hf", 0.815, 0.7673, 0.4511], ["Ti", 0.7302, 0.724, 0.5686], ["Ti", 0.8003, 0.5231, 0.5137], ["O", 0.9131, 0.7476, 0.5232], ["Ti", 0.4885, 0.3524, 0.6953], ["O", 0.6951, 0.3817, 0.7141], ["O", 0.2873, 0.1681, 0.6838], ["Hf", 0.0086, 0.7081, 0.7663], ["O", 0.1397, 0.7356, 0.383], ["Ti", 0.7626, 0.3511, 0.7806], ["O", 0.1122, 0.6271, 0.7274], ["H", 0.9581, 0.2326, 0.2746], ["H", 0.6756, 0.2261, 0.2165], ["H", 0.4771, 0.7935, 0.2448], ["H", 0.1778, 0.775, 0.2485], ["H", 0.2622, 0.1047, 0.8508], ["H", 0.8786, 0.9629, 0.8992], ["H", 0.5847, 0.8996, 0.8539], ["H", 0.2928, 0.9916, 0.9071]]}, "structure_after_r2scan": {"lattice_angstrom": [[11.0, 0.0, 0.0], [-5.5, 9.526, 0.0], [0.0, 0.0, 24.889]], "sites_fractional": [["Mo", 0.1721, 0.647, 0.0603], ["S", 0.8394, 0.3142, 0.9971], ["S", 0.8413, 0.3161, 0.1217], ["Mo", 0.3392, 0.9803, 0.0608], ["S", 0.0057, 0.6481, 0.9975], ["S", 0.0056, 0.6463, 0.1234], ["Mo", 0.1723, 0.1471, 0.0609], ["S", 0.8362, 0.8105, 0.9995], ["S", 0.8388, 0.8133, 0.1244], ["Mo", 0.3388, 0.4802, 0.0608], ["S", 0.0055, 0.1461, 0.9981], ["S", 0.0054, 0.1476, 0.1236], ["Mo", 0.5053, 0.8134, 0.0604], ["S", 0.1733, 0.4808, 0.9975], ["S", 0.1718, 0.4803, 0.1232], ["Mo", 0.5055, 0.3134, 0.0609], ["S", 0.1712, 0.9796, 0.9986], ["S", 0.1724, 0.9803, 0.1237], ["Mo", 0.6712, 0.6461, 0.0619], ["S", 0.3389, 0.3133, 0.9981], ["S", 0.3389, 0.3136, 0.1237], ["Mo", 0.8387, 0.9795, 0.0611], ["S", 0.506, 0.6464, 0.9982], ["S", 0.5042, 0.6472, 0.1241], ["Mo", 0.6733, 0.1473, 0.0603], ["S", 0.3389, 0.8141, 0.9976], ["S", 0.3383, 0.813, 0.1232], ["Mo", 0.8392, 0.4811, 0.06], ["S", 0.5069, 0.1475, 0.9984], ["S", 0.5064, 0.1468, 0.1234], ["Mo", 0.005, 0.8131, 0.0612], ["S", 0.6711, 0.4807, 0.9981], ["S", 0.6726, 0.479, 0.1238], ["Mo", 0.0063, 0.3141, 0.06], ["S", 0.673, 0.9798, 0.9976], ["S", 0.6713, 0.9799, 0.1225], ["O", 0.1915, 0.8825, 0.509], ["O", 0.1172, 0.2924, 0.7298], ["O", 0.1014, 0.9151, 0.6094], ["O", 0.0257, 0.8872, 0.4128], ["O", 0.7754, 0.9505, 0.2364], ["O", 0.9243, 0.6731, 0.3302], ["Ti", 0.0921, 0.4903, 0.4988], ["Ti", 0.9996, 0.8983, 0.6672], ["Ti", 0.7939, 0.8644, 0.2955], ["Ti", 0.4867, 0.0776, 0.8441], ["Ti", 0.9425, 0.2956, 0.3728], ["O", 0.3745, 0.9859, 0.65], ["O", 0.8073, 0.8317, 0.6314], ["Hf", 0.126, 0.5631, 0.656], ["O", 0.5592, 0.1022, 0.3042], ["O", 0.453, 0.8861, 0.5558], ["Ti", 0.0473, 0.0711, 0.4127], ["O", 0.6194, 0.5419, 0.6678], ["O", 0.0061, 0.0703, 0.673], ["O", 0.4542, 0.3934, 0.386], ["O", 0.5376, 0.9628, 0.8694], ["Ti", 0.6652, 0.2665, 0.3466], ["O", 0.4872, 0.8844, 0.2533], ["Ti", 0.4975, 0.5239, 0.4422], ["Ti", 0.1666, 0.2677, 0.6653], ["Ti", 0.0068, 0.9376, 0.8285], ["O", 0.4061, 0.1335, 0.5439], ["Ti", 0.3684, 0.1857, 0.3897], ["Ti", 0.2888, 0.0915, 0.7553], ["O", 0.2499, 0.5244, 0.5343], ["O", 0.8782, 0.1849, 0.3015], ["O", 0.9543, 0.0667, 0.8008], ["O", 0.0191, 0.4596, 0.4261], ["Ti", 0.6943, 0.0427, 0.2657], ["O", 0.5523, 0.6911, 0.7276], ["O", 0.1142, 0.3862, 0.3362], ["Hf", 0.6312, 0.9508, 0.4128], ["O", 0.2028, 0.2032, 0.371], ["O", 0.1147, 0.924, 0.7267], ["Hf", 0.5874, 0.1357, 0.5168], ["O", 0.6931, 0.3412, 0.4988], ["O", 0.6974, 0.6804, 0.2816], ["O", 0.8626, 0.2653, 0.7756], ["O", 0.7166, 0.0693, 0.484], ["O", 0.3339, 0.5187, 0.4196], ["O", 0.3961, 0.3701, 0.4903], ["O", 0.9896, 0.2071, 0.4247], ["O", 0.9924, 0.57, 0.5286], ["Ti", 0.7044, 0.8109, 0.7723], ["O", 0.0956, 0.3686, 0.6306], ["O", 0.8374, 0.1817, 0.6728], ["O", 0.9708, 0.3114, 0.5276], ["O", 0.3888, 0.0168, 0.7796], ["O", 0.5522, 0.7527, 0.4559], ["O", 0.632, 0.2521, 0.8307], ["Ti", 0.4941, 0.6219, 0.6627], ["O", 0.8754, 0.0923, 0.5868], ["O", 0.3581, 0.091, 0.8894], ["Hf", 0.9001, 0.1001, 0.5078], ["O", 0.0883, 0.103, 0.4867], ["O", 0.4796, 0.9838, 0.4544], ["O", 0.2381, 0.2051, 0.5852], ["Hf", 0.4116, 0.7123, 0.5148], ["O", 0.771, 0.9689, 0.7268], ["O", 0.9524, 0.9333, 0.8969], ["O", 0.7607, 0.5598, 0.5848], ["Ti", 0.5881, 0.5315, 0.3255], ["O", 0.7416, 0.1598, 0.3844], ["O", 0.2981, 0.007, 0.3559], ["Ti", 0.4059, 0.8509, 0.6267], ["O", 0.6605, 0.6387, 0.3916], ["O", 0.2023, 0.8452, 0.2787], ["Ti", 0.2846, 0.1985, 0.5163], ["O", 0.553, 0.2351, 0.402], ["Ti", 0.8787, 0.2712, 0.6075], ["O", 0.5888, 0.8986, 0.6455], ["Hf", 0.2748, 0.8804, 0.4373], ["O", 0.8368, 0.9543, 0.4228], ["O", 0.4388, 0.2791, 0.7601], ["O", 0.5163, 0.2747, 0.6341], ["O", 0.2565, 0.7044, 0.4713], ["O", 0.7003, 0.1912, 0.5828], ["O", 0.4116, 0.5025, 0.3059], ["O", 0.8717, 0.5272, 0.8007], ["O", 0.6865, 0.9212, 0.3327], ["O", 0.2016, 0.1051, 0.8181], ["O", 0.1838, 0.7236, 0.6049], ["O", 0.6604, 0.5948, 0.4954], ["Ti", 0.7768, 0.9917, 0.6515], ["O", 0.2977, 0.0955, 0.4496], ["Ti", 0.3515, 0.1257, 0.6186], ["Ti", 0.2815, 0.4117, 0.3581], ["O", 0.9107, 0.4543, 0.6344], ["O", 0.6514, 0.8359, 0.832], ["Ti", 0.9615, 0.5744, 0.3879], ["O", 0.3625, 0.4297, 0.6729], ["O", 0.9106, 0.6889, 0.6855], ["O", 0.4298, 0.8581, 0.3678], ["O", 0.09, 0.8277, 0.8286], ["O", 0.5434, 0.6723, 0.5808], ["O", 0.7132, 0.1718, 0.2173], ["O", 0.7868, 0.8729, 0.5203], ["O", 0.981, 0.9435, 0.3163], ["O", 0.3444, 0.6633, 0.6544], ["Ti", 0.0676, 0.8413, 0.3361], ["Ti", 0.396, 0.9312, 0.312], ["Ti", 0.9294, 0.1587, 0.7477], ["O", 0.8592, 0.5964, 0.439], ["O", 0.6174, 0.387, 0.3098], ["Ti", 0.7811, 0.5195, 0.6584], ["Ti", 0.078, 0.775, 0.5571], ["O", 0.8643, 0.7901, 0.7819], ["O", 0.8589, 0.4078, 0.3473], ["Hf", 0.8156, 0.7685, 0.451], ["Ti", 0.7288, 0.7256, 0.5679], ["Ti", 0.7965, 0.522, 0.5134], ["O", 0.9117, 0.7487, 0.5233], ["Ti", 0.4849, 0.3546, 0.6942], ["O", 0.6956, 0.3847, 0.713], ["O", 0.2847, 0.172, 0.683], ["Hf", 0.0059, 0.7071, 0.7658], ["O", 0.136, 0.7371, 0.3833], ["Ti", 0.7604, 0.3525, 0.78], ["O", 0.1092, 0.6276, 0.7256], ["H", 0.9503, 0.2364, 0.275], ["H", 0.6815, 0.2391, 0.217], ["H", 0.4702, 0.7916, 0.2446], ["H", 0.1727, 0.787, 0.2469], ["H", 0.262, 0.1119, 0.8503], ["H", 0.8837, 0.9633, 0.9013], ["H", 0.5846, 0.9067, 0.8563], ["H", 0.2977, 0.0117, 0.9118]]}, "definitions": "The barrier for holes is the channel's valence edge less the insulator's, and that for electrons is the insulator's conduction edge less the channel's. By our own rule, the glass's valence edge passes over one filled level for every 20 anions, which in oxides usually puts it 0.2 to 0.7 eV under the highest, and with nitrogen can put it further. Its conduction edge passes over up to as many empty levels that are spread over fewer than ten atoms.", "run_times": ["r²SCAN and HSE06 on the channel in our DFT code, 2 runs (3 to 12 atoms): 8 to 30 s each on 16 vCPUs (AMD EPYC, Intel Xeon).", "melt, quench and vibrations of the glass with PET-MAD, 6 runs (105 atoms): 1,801 to 2,863 s each on 4 vCPUs (AMD EPYC).", "r²SCAN relaxation of the glass in our DFT code, 6 runs (105 atoms): 238 to 705 s each on 16 vCPUs (AMD EPYC, Intel Xeon).", "levels of the glass in our DFT code, once with HSE06 and twice with dielectric-dependent PBE0, 6 runs (105 atoms): 349 to 1,155 s each on 16 vCPUs (AMD EPYC, Intel Xeon).", "melt and quench of the film with PET-MAD, 16 runs (132 atoms): 1,575 to 3,360 s each on 4 vCPUs (AMD EPYC).", "relaxation of the sheet on the film with PET-MAD and D3, 16 runs (168 atoms): 433 to 799 s each on 4 vCPUs (AMD EPYC).", "r²SCAN+rVV10 relaxation of the stack in our DFT code, 16 runs (168 atoms): 80 to 182 s each on 16 vCPUs (AMD EPYC, Intel Xeon)."]}